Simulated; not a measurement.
{"formula": "Na2Cu2SnS4", "space_group": "C2/m", "property": "relaxed structure and formation energy", "method": {"name": "r²SCAN", "program": "dft", "known_error": "On compounds other than oxides and halides in our tests, it missed measured formation enthalpies by 0.06 eV per atom and volumes by 1.6% on average. Its competing phases and elements may have used any of our builds. Put on one zero, their energies agreed within 0.13 meV per atom in nine of ten, but about one magnetic run in fifty ended in another state."}, "notes": ["A learned potential took the relaxation's first steps, and DFT finished it. No distortion of lower symmetry was looked for, except any that an order of spins or orbitals brings, so the crystal may be unstable against one.", "The values with spin–orbit coupling rest on a further run, with no atom moved. All the others leave it out.", "The hull is built from a list of measured and predicted phases of these elements, in the same method. Most of those were relaxed by a learned potential and then loosely by DFT, which in a few left the potential's cell as it was.", "In our tests the cohesive energies of 22 transition metals missed by 0.4 eV per atom on average, and a compound carries its elements' errors in proportion.", "A label such as S1 counts that element's sites, in the structure's order.", "The formation energy is relative to bcc Na, fcc Cu, grey Sn and orthorhombic S₈.", "Our list of phases has no other structure of this formula, so none was compared.", "r²SCAN puts Cu's and Ag's filled d levels too high, so such a compound's gap is typically 0.6 to 1.1 eV too narrow, and can close."], "caution": "Some of these results are doubtful; see the notes after them.", "values": {"formation_energy_eV_per_atom": -0.734, "energy_above_hull_meV_per_atom": 40, "cohesive_energy_eV_per_atom": 3.51, "band_gap_eV": 0.0, "states_at_fermi_level_per_eV_per_atom": 0.03, "unenhanced_sommerfeld_coefficient_mJ_per_K2_per_mol_of_atoms": 0.07, "density_g_per_cm3": 4.03, "volume_Å3_per_atom": 19.25, "magnetic_order": "none", "formation_energy_with_spin_orbit_eV_per_atom": -0.732, "band_gap_with_spin_orbit_eV": 0.0, "states_at_fermi_level_with_spin_orbit_per_eV_per_atom": 0.03, "dimensions_of_bonding": 3, "is_polar": false, "nearest_neighbours_Å": {"Cu–S": 2.3, "Sn–S": 2.58, "Na–S": 2.86}, "neighbours": {"Na": "7 S (5 at 2.86 to 3.06 and 2 at 3.46 Å) and 3 Cu (1 at 3.21 and 2 at 3.39 Å)", "Cu": "4 S (1 at 2.30, 1 at 2.31 and 2 at 2.42 Å) and 2 Cu at 2.46 Å [CuS₄ tetrahedron, angles 100 to 117°]", "Sn": "6 S (2 at 2.58 and 4 at 2.63 Å) [SnS₆ octahedron]", "S1": "3 Cu (1 at 2.31 and 2 at 2.42 Å), 1 Sn at 2.58 Å and 3 Na (2 at 2.86 and 1 at 3.06 Å)", "S2": "1 Cu at 2.30 Å, 2 Sn at 2.63 Å and 4 Na (2 at 2.97 and 2 at 3.46 Å)"}, "shortest_distances_of_other_pairs_Å": {"Cu–Sn": 3.38, "Na–Sn": 3.54, "Na–Na": 3.78, "Sn–Sn": 3.78}, "lowest_mixture_of_other_formulas": [{"formula": "Na2SnS3", "space_group": "C2/c", "share_of_atoms": 0.485, "formation_energy_eV_per_atom": -1.033, "structure_is_by_analogy": true}, {"formula": "Cu3SnS4", "space_group": "I-42m", "share_of_atoms": 0.242, "formation_energy_eV_per_atom": -0.435, "structure_is_from": "Alexandria"}, {"formula": "Na3Cu4S4", "space_group": "Pbam", "share_of_atoms": 0.222, "formation_energy_eV_per_atom": -0.756, "structure_is_from": "the Materials Project"}, {"formula": "Cu", "share_of_atoms": 0.051}], "energy_above_that_mixture_meV_per_atom": 40}, "structure": {"cell": {"a": 14.236, "b": 3.776, "c": 7.231, "beta": 116.93}, "sites": [["Na", "4i", 0.143, 0, 0.548], ["Cu", "4i", 0.3105, 0, 0.0296], ["Sn", "2a", 0, 0, 0], ["S", "4i", 0.2033, 0, 0.1915], ["S", "4i", 0.4893, 0, 0.2432]], "relaxed_in": "r²SCAN", "before_relaxation": {"source": "a calculated one from the Alexandria database", "space_group": "C2/m", "cell": {"a": 14.383, "b": 3.81, "c": 7.279, "beta": 116.85}, "sites": [["Na", "4i", 0.142, 0, 0.5495], ["Cu", "4i", 0.3113, 0, 0.0285], ["Sn", "2a", 0, 0, 0], ["S", "4i", 0.2038, 0, 0.1906], ["S", "4i", 0.489, 0, 0.2446]]}}, "notes_on_the_results": {"notes": ["The states at the Fermi level are averaged over about 0.1 eV. Its bands overlap so little that this average may be what gives it most of them, so they and the Sommerfeld coefficient are only rough.", "Through its 7 S, Na shares faces with 3 Na and 1 Sn, edges with 4 Na, 3 Cu and 1 Sn, and corners with 7 Cu and 6 Sn. Through its 4 S, Cu shares edges with 3 Na, 2 Cu and 2 Sn, and corners with 7 Na, 2 Cu (Cu–S–Cu 102°) and 1 Sn. Through its 6 S, Sn shares faces with 2 Na, edges with 2 Na, 4 Cu and 2 Sn, and corners with 12 Na and 2 Cu.", "No lower state came from starting with parallel spins.", "It has no gap, as the valence and conduction bands overlap, by at least 0.03 eV.", "With spin–orbit coupling it has no gap, as the valence and conduction bands overlap by at least 0.02 eV. Without it there is none, as they overlap by at least 0.03 eV. The two overlaps come from different k-points, so a change in them needn't all be the coupling's."]}, "run_times": {"relaxation_and_ground_state": ["The learned potential PET-MAD, first guess at the structure, which DFT may not use (9 atoms): 10 s on 4 vCPUs (Intel Xeon).", "r²SCAN single point, 2 runs (9 atoms): 12 s (200 k-points, light settings) and 17 s (60 k-points, spin-polarised) on 4 vCPUs (Intel Xeon).", "r²SCAN single point, 3 runs (9 atoms): from 14 s (512 k-points) to 16 s (200 k-points, spin-polarised, light settings) on 16 vCPUs (Intel Xeon), summing to 45 s.", "r²SCAN relaxation (9 atoms, 240 k-points, 7 steps): 15 s on 16 vCPUs (Intel Xeon).", "r²SCAN single point with band energies, 2 runs (9 atoms, 288 k-points): 15 s (bands at 387 k-points) and 30 s (bands at 1,237 k-points) on 16 vCPUs (Intel Xeon).", "r²SCAN single point with band energies, 2 runs (9 atoms, 288 k-points): 16 s (bands at 11 k-points) and 23 s (bands at 26 k-points) on 4 vCPUs (Intel Xeon).", "r²SCAN single point with density of states (9 atoms, 108 k-points, 864-point k-mesh for the density of states): 10 s on 16 vCPUs (Intel Xeon).", "r²SCAN+SOC single point with density of states (9 atoms, 108 k-points, 864-point k-mesh for the density of states): 82 s on 16 vCPUs (AMD EPYC).", "r²SCAN+SOC single point with band energies (9 atoms, 108 k-points, bands at 13 k-points): 13 s on 16 vCPUs (Intel Xeon).", "Together these used 61 vCPU-minutes."]}}